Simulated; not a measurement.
{"formula": "BiScS2", "space_group": "P1", "property": "piezoelectric response", "method": {"name": "r²SCAN+rVV10, from the Berry phases and stresses of strained cells, the Born charges and the vibrations at Γ, at 0 K, with the response to a field in r²SCAN", "program": "dft", "known_error": "In our tests of r²SCAN on three crystals like wurtzite, d₃₃ was 2 to 20% from the measured one, and a soft crystal's coefficients, or those whose electrons' and atoms' parts largely cancel, can be much further off."}, "notes": ["The coefficients are the independent ones of one domain, in Voigt's notation, with x along a and y in the plane of a and b. e is for a held strain, and d for a free crystal. Both change sign in the inverted crystal.", "The remaining notes are on the crystal's structure and ground state.", "Without spin–orbit coupling, the gap in r²SCAN+rVV10 of a compound of Pb, Bi or Po can be far wider than the real one, as it is in PbTe and Bi₂Te₃.", "With spin–orbit coupling a gap in r²SCAN+rVV10 is usually too narrow, so it needn't be nearer the real one than the gap without."], "caution": "Some of these results are doubtful; see the notes after them.", "structure": {"cell": {"a": 3.888, "b": 6.368, "c": 8.165, "alpha": 93.1, "beta": 96.23, "gamma": 90.58}, "sites": [["Bi", "1a", 0, 0, 0], ["Bi", "1a", 0.4846, 0.6393, 0.0018], ["Sc", "1a", 0.1082, 0.4348, 0.4988], ["Sc", "1a", 0.6086, 0.9429, 0.505], ["S", "1a", 0.0673, 0.082, 0.3263], ["S", "1a", 0.1505, 0.7876, 0.6719], ["S", "1a", 0.5751, 0.594, 0.3259], ["S", "1a", 0.6464, 0.2917, 0.6642]], "relaxed_in": "r²SCAN+rVV10", "starting_structure": "a calculated one from the Alexandria database"}, "values": {"largest_longitudinal_e_C_per_m2": 1.69, "largest_longitudinal_d_pC_per_N": null, "largest_shear_d_pC_per_N": null, "size_of_hydrostatic_d_pC_per_N": 16.4, "largest_longitudinal_g_mV_m_per_N": null, "largest_thickness_coupling_k2_percent": 10.8, "largest_shear_thickness_coupling_k2_percent": 16.7, "largest_clamped_film_e31f_C_per_m2": 0.92, "largest_harvesting_figure_GPa": 3.9, "e_C_per_m2": {"e11": -0.07, "e12": 0.09, "e13": 0.04, "e14": -0.2, "e15": 0.48, "e16": 0.02, "e21": 0.08, "e22": -0.05, "e23": 0.14, "e24": 0.47, "e25": -0.3, "e26": -0.04, "e31": 0.49, "e32": 0.33, "e33": 1.68, "e34": 0.01, "e35": -0.07, "e36": -0.01}, "d_pC_per_N": null}, "ground_state": {"method": "r²SCAN+rVV10", "program": "dft", "energy_above_hull_meV_per_atom": 54, "magnetic_order": "none"}, "notes_on_the_results": {"notes": ["Elastic constants, with the atoms free and no field: C₁₁ = 97.3, C₁₂ = 25.5, C₁₃ = 15.2, C₂₂ = 75.0, C₂₃ = 25.2, C₃₃ = 120, C₄₄ = 11.7, C₅₅ = 7.1 and C₆₆ = 29.0 GPa, among others.", "The longitudinal e is largest in size along (x, y, z) = (−0.08, 0.09, 0.99), at +1.69 C/m². Of that, −0.28 comes from the electrons with the atoms held, and +1.97 from the atoms' shifts.", "A plate's most nearly longitudinal thickness vibration has a coupling k² of up to 10.8%, with the plate's normal along (x, y, z) = (−0.56, 0.31, 0.77). Along it, the static permittivity with the cell held is 23.5, and the stiffness against stretching is 79 GPa. A shear thickness vibration's k² is up to 16.7%, with the normal along (x, y, z) = (−0.85, 0.53, 0.03). Its motion is along (x, y, z) = (−0.02, −0.09, 1.00), with an e of 0.71 C/m² in size and a stiffness at zero field of 13.0 GPa. The static permittivity along that normal is 21.9.", "In a film that its substrate holds in the plane, the transverse coefficient e₃₁,f, which is the charge on its faces for a stretch in the plane, is up to 0.92 C/m² in size, with the film's normal along (x, y, z) = (−0.90, 0.28, 0.34). With that normal, e₃₁,f is −0.92 C/m² for a stretch along (x, y, z) = (0.36, 0.04, 0.93), against −0.33 for one across that. Of the −0.92, −0.34 comes from the electrons with the atoms held, and −0.58 from the atoms' shifts, to which the vibration at 36 cm⁻¹ (45% Bi, 31% S and 24% Sc, by kinetic energy) gives −0.33. The harvesting figure e₃₁,f²/ε is up to 3.9 GPa, with the normal along (x, y, z) = (−0.96, 0.00, 0.28), where e₃₁,f is 0.90 C/m² in size and the film's relative permittivity is 23.2.", "The strain coefficients d are too unsure to count one by one, since together they would change by more than a quarter with C₁₁, C₂₂, … C₆₆ each 1 GPa stiffer and the vibrations stiffer by their likely error. Most of that change comes from the elastic constants. So stiffened, the largest longitudinal d would be 34.3 pC/N, a plate's largest voltage coefficient g would be 156 mV m/N and the largest shear coefficient would be 60.9 pC/N. The hydrostatic coefficient, which is the polarisation that an equal pressure on all sides gives, is less sensitive, and is 16.4 pC/N in size.", "Those oversensitive figures came out as follows: the largest longitudinal d 48.0 pC/N, a plate's largest g 212.2 mV m/N and the largest shear coefficient 86.6 pC/N.", "Spin–orbit coupling closes the gap in r²SCAN+rVV10, so these values, which leave it out, may be far off."]}, "run_times": {"this_property": ["r²SCAN+rVV10 finite-difference Γ-point phonons with their ground state (8 atoms, 108 k-points): 4.0 min on 16 vCPUs (Intel Xeon).", "r²SCAN DFPT permittivity and Born charges with their ground state (8 atoms, 108 k-points, 450-point k-mesh for the density and further k-points of its own for the field's response): 8.5 min on 16 vCPUs (Intel Xeon).", "r²SCAN+rVV10 single point with Berry-phase polarisation, 13 runs (8 atoms, 504 k-points): 23 to 64 s each on 16 vCPUs (Intel Xeon), summing to 8.3 min.", "Together these used 5.6 vCPU-hours."]}}